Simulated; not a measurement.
{"formula": "NbMnSi", "space_group": "P-62m", "property": "electric field gradients and quadrupole couplings", "method": {"name": "r²SCAN", "program": "dft", "known_error": "In our tests on 74 crystals, none a known magnet or with a U, 83 quadrupole couplings lay typically 10% from the measured ones, but small ones can be far off, and in four salts with nearly degenerate d orbitals Fe's Mössbauer splittings were mostly 1.6 to 3 times too large."}, "notes": ["The gradients are for atoms at rest. Vzz is the tensor's principal value of largest size. A coupling is the size of eQVzz/h, for the isotope's tabulated quadrupole moment Q (Stone, IAEA, INDC(NDS)-0833, 2021). A site's number counts its element's sites in the structure's order.", "The remaining notes are on the crystal's structure and ground state.", "A real form can lie above another if it is made at high pressure or temperature. DFT can also misrank two forms, as r²SCAN puts rutile above anatase, and hcp Co above bcc.", "r²SCAN can give a metal moments that are too large, or that the real one lacks, and can choose the wrong order."], "caution": "Some of these results are doubtful; see the notes after them.", "values": {"sites": {"Nb": {"Vzz_1e21_V_per_m2": -2.14, "asymmetry": 0.06, "Vzz_axis": "at right angles to c (towards a neighbouring Si)", "isotope": "93Nb", "quadrupole_coupling_size_MHz": 16.6, "highest_NQR_line_MHz": 2.77}, "Mn": {"Vzz_1e21_V_per_m2": -0.87, "asymmetry": 0.44, "isotope": "55Mn", "quadrupole_coupling_size_MHz": 6.91, "highest_NQR_line_MHz": 2.0}, "Si1": {"Vzz_1e21_V_per_m2": 0.54, "asymmetry": 0.89}, "Si2": {"Vzz_1e21_V_per_m2": 0.12, "asymmetry": 0.98}}}, "structure": {"cell": {"a": 6.495, "c": 3.538}, "sites": [["Nb", "3f", 0.4112, 0, 0], ["Mn", "3g", 0.7503, 0, 0.5], ["Si", "1a", 0, 0, 0], ["Si", "2d", "1/3", "2/3", 0.5]], "relaxed_in": "r²SCAN", "starting_structure": "a measured one from the Crystallography Open Database"}, "ground_state": {"method": "r²SCAN", "program": "dft", "energy_above_hull_meV_per_atom": 11, "magnetic_order": "antiferromagnetic"}, "notes_on_the_results": {"notes": ["By Löwdin's projections, Nb's d orbitals hold 4.52 electrons, and dxy + dx²−y² − (dxz + dyz)/2 − dz² is −0.01, with z along the axis of Vzz. These counts move charge from anions to cations, so they compare only between sites with like neighbours, and to about 0.03 electron. A positive imbalance makes Vzz more positive, but uneven p orbitals, which aren't counted, often outweigh it.", "At Mn, Si1 and Si2, a coarser mesh of k-points may change the gradient by up to a quarter, or by 0.04 × 10²¹ V/m² where it is small.", "The gradients are those of the magnetic state, whose order, uneven filling of the orbitals or slight distortion can give a site a gradient or an asymmetry that the structure's symmetry forbids. Where it makes a site's atoms differ, the largest is given. Vzz runs from −2.14 to −1.80 at Nb and from −0.87 to +0.63 at Mn. An NQR line leaves out the hyperfine field of that order, which would split it.", "Where the asymmetry is near 1, Vzz's sign and axis say little.", "The remaining notes are on the crystal's structure and ground state.", "The crystal lies 11 meV per atom above another structure of this formula, one built by analogy with a form of NbFeSi, in space group Pnma.", "In its magnetic order, a distortion shifts atoms by up to 0.02 Å, which is averaged out in the structure that is given."]}, "run_times": {"this_property": ["r²SCAN single point with electric field gradients, 2 runs (18 atoms, spin-polarised): 29 s (360 k-points) and 54 s (728 k-points) on 16 vCPUs (AMD EPYC).", "r²SCAN single point (18 atoms, 448 k-points, spin-polarised): 52 s on 16 vCPUs (AMD EPYC).", "Together these used 36 vCPU-minutes."]}}